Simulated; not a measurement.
{"formula": "Sr2AcPaAs4", "space_group": "P2/m", "property": "relaxed structure and formation energy", "method": {"name": "r²SCAN+rVV10", "program": "dft", "known_error": "On compounds of Pa to Cm in our tests, with or without rVV10, it missed over 50 measured formation enthalpies by 0.07 to 0.08 eV per atom and 147 volumes by 2.2% on average."}, "notes": ["A learned potential took the relaxation's first steps, and DFT finished it. No distortion of lower symmetry was looked for, except any that an order of spins or orbitals brings, so the crystal may be unstable against one.", "The values with spin–orbit coupling rest on a further run, with no atom moved. All the others leave it out. With Pa to Cm we haven't tested the coupling's effect on the formation energy against measurement, and it can differ much between functionals and between programs.", "The hull is built from a list of measured and predicted phases of these elements, in the same method. Most of those were relaxed by a learned potential and then loosely by DFT, which in a few left the potential's cell as it was.", "In our tests the cohesive energies of Th to Cm missed by up to 1 eV per atom.", "A label such as Sr1 counts that element's sites, in the structure's order.", "Our list of phases has no other structure of this formula, so none was compared.", "Few compounds of Pa have been made, so a missing competing phase is likelier than usual.", "Actinium and protactinium have no stable isotopes, so this crystal is radioactive."], "caution": "Some of these results are doubtful; see the notes after them.", "structure": {"cell": {"a": 7.579, "b": 4.381, "c": 7.606, "beta": 109.33}, "sites": [["Sr", "1a", 0, 0, 0], ["Sr", "1f", 0, 0.5, 0.5], ["Ac", "1e", 0.5, 0.5, 0], ["Pa", "1g", 0.5, 0, 0.5], ["As", "2m", 0.2701, 0, 0.7301], ["As", "2n", 0.2785, 0.5, 0.2797]], "relaxed_in": "r²SCAN+rVV10", "before_relaxation": {"source": "a calculated one from the Alexandria database", "space_group": "P2/m", "cell": {"a": 7.626, "b": 4.407, "c": 7.646, "beta": 109.36}, "sites": [["Sr", "1a", 0, 0, 0], ["Sr", "1f", 0, 0.5, 0.5], ["Ac", "1e", 0.5, 0.5, 0], ["Pa", "1g", 0.5, 0, 0.5], ["As", "2m", 0.2714, 0, 0.73], ["As", "2n", 0.2802, 0.5, 0.2807]]}}, "values": {"formation_energy_eV_per_atom": -1.475, "energy_above_hull_meV_per_atom": 40, "cohesive_energy_eV_per_atom": 4.83, "band_gap_eV": 0.54, "gap_is_direct": false, "least_direct_gap_eV": 0.7, "density_g_per_cm3": 6.5, "volume_Å3_per_atom": 29.79, "magnetic_order": "none", "formation_energy_with_spin_orbit_eV_per_atom": -1.486, "band_gap_with_spin_orbit_eV": 0.49, "least_direct_gap_with_spin_orbit_eV": 0.57, "dimensions_of_bonding": 3, "is_polar": false, "nearest_neighbours_Å": {"Pa–As": 2.85, "Sr–As": 3.1, "Ac–As": 3.11}, "neighbours": {"Sr1": "6 As (4 at 3.29 and 2 at 3.35 Å) [SrAs₆ octahedron, angles 84 to 96°]", "Sr2": "6 As (2 at 3.10 and 4 at 3.11 Å) [SrAs₆ octahedron, angles 82 to 98°]", "Ac": "6 As (4 at 3.11 and 2 at 3.12 Å) [AcAs₆ octahedron, angles 82 to 98°]", "Pa": "6 As (2 at 2.85 and 4 at 2.93 Å) [PaAs₆ octahedron, angles 83 to 97°]", "As1": "1 Pa at 2.85 Å, 3 Sr (2 at 3.11 and 1 at 3.35 Å) and 2 Ac at 3.11 Å", "As2": "2 Pa at 2.93 Å, 3 Sr (1 at 3.10 and 2 at 3.29 Å) and 1 Ac at 3.12 Å"}, "lowest_mixture_of_other_formulas": [{"formula": "Sr2PaAs3", "space_group": "Fddd", "share_of_atoms": 0.75, "formation_energy_eV_per_atom": -1.427, "structure_is_from": "Alexandria"}, {"formula": "AcAs", "space_group": "Fm-3m", "share_of_atoms": 0.25, "formation_energy_eV_per_atom": -1.778, "structure_is_by_analogy": true}], "energy_above_that_mixture_meV_per_atom": 40}, "notes_on_the_results": {"notes": ["With a gap as narrow as this crystal's, r²SCAN+rVV10 can put the wrong valley lowest, as it does in Ge.", "Through its 6 As, Sr1 shares edges with 6 Sr, 4 Ac and 2 Pa, and corners with 6 Pa. Through its 6 As, Sr2 shares edges with 6 Sr, 2 Ac and 4 Pa, and corners with 6 Ac. Through its 6 As, Ac shares edges with 6 Sr, 2 Ac and 4 Pa, and corners with 6 Sr. Through its 6 As, Pa shares edges with 6 Sr, 4 Ac and 2 Pa, and corners with 6 Sr.", "The formation energy is relative to fcc Sr (ferromagnetic in r²SCAN+rVV10, unlike the real metal; the moments lower that metal by about 8 meV per Sr atom), fcc Ac, tetragonal Pa and grey As.", "No moments survive from a start with parallel spins.", "The band gap is indirect, from the zone-boundary point k = (0.5, 0, −0.5) to Γ. The least direct gap lies at Γ. Here k is in the reciprocal axes of the conventional cell.", "Spin–orbit coupling changes the gap by at most a third, and on average narrows the direct gaps by under a third of the least one, so the bands are taken not to be inverted by it.", "At its size, the gap in r²SCAN+rVV10 is typically 20 to 40% too narrow, by our tests, and can be under half the real one."]}, "run_times": {"relaxation_and_ground_state": ["The learned potential PET-MAD, first guess at the structure, which DFT may not use (8 atoms): 8 s on 4 vCPUs (Intel Xeon).", "r²SCAN+rVV10 single point, 4 runs (8 atoms): from 49 s (54 k-points) to 2.0 min (48 k-points, spin-polarised) on 4 vCPUs (Intel Xeon), summing to 5.7 min.", "r²SCAN+rVV10 relaxation (8 atoms, 80 k-points, 5 steps): 36 s on 16 vCPUs (Intel Xeon).", "r²SCAN+rVV10 single point with band energies (8 atoms, 96 k-points, bands at 134 k-points): 22 s on 16 vCPUs (Intel Xeon).", "r²SCAN+rVV10 single point with band energies (8 atoms, 96 k-points, bands at 10 k-points): 61 s on 4 vCPUs (Intel Xeon).", "r²SCAN+rVV10+SOC single point with band energies, 2 runs (8 atoms, 54 k-points): 61 s (bands at 12 k-points) and 2.9 min (with a search for the band edges over many further k-points) on 16 vCPUs (Intel Xeon).", "Together these used 1.8 vCPU-hours."]}}